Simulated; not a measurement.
{"formula": "NdYCl3", "space_group": "C2/m", "property": "refractive index and optical absorption", "method": {"name": "r²SCAN+rVV10 by independent particles, moved to HSE06's gap, without excitons, local fields, phonons or spin–orbit coupling", "program": "our DFT code", "known_error": "We have no test with 4f electrons held in the core, and in our tests on 54 other crystals with direct gaps over 1.2 eV, it missed the refractive index measured below the gap by 3% on average."}, "notes": ["The 4f electrons of Nd are held in the core, so every transition from or to them is missing, and the real crystal can absorb light below these onsets.", "The onsets share the error of HSE06's gap. In our tests on six semiconductors with 4f electrons in the core, HSE06's gap was narrower than the measured one, mostly an edge of absorption, by 0.35 eV on average and by up to 0.6.", "Coordinates of k are in the reciprocal axes of the conventional cell.", "The remaining notes are on the crystal's structure and ground state.", "Nd is calculated as trivalent, with its 4f electrons held in the core, so their moment and levels are left out. Its PAW file is pslibrary's, regenerated with an added f projector that was set by agreement with VASP.", "Nd is really divalent in salts such as its diiodide, but is held trivalent here. This crystal's salt-forming anions can't take three electrons from each Nd, so it may really hold Nd²⁺, with another gap, volume and energy, or lie above a mixture that does."], "structure": {"cell": {"a": 15.147, "b": 3.886, "c": 10.319, "beta": 117.29}, "sites": [["Nd", "4i", 0.1392, 0, 0.2944], ["Y", "4i", 0.4096, 0, 0.0517], ["Cl", "4i", 0.0556, 0, 0.7428], ["Cl", "4i", 0.229, 0, 0.1121], ["Cl", "4i", 0.3473, 0, 0.4864]], "relaxed_in": "r²SCAN+rVV10", "starting_structure": "a calculated one from the Alexandria database"}, "values": {"refractive_index_at_long_wavelengths": 2.76, "electronic_permittivity": 7.64, "refractive_index_at_589_nm": 2.08, "refractive_index_at_589_nm_by_polarisation": {"along b": 2.18, "at 21° from a": 1.72, "at 49° from c": 2.79}, "birefringence_at_long_wavelengths": 0.342, "birefringence_at_589_nm": 1.068, "abbe_number": null, "onset_of_direct_absorption_at_1_per_μm_eV": 1.23, "onset_above_band_gap_eV": 0.13, "onset_of_direct_absorption_at_10_per_μm_eV": 1.4, "direct_absorption_at_589_nm_per_μm": 32, "efficiency_of_an_ideal_solar_cell_0.5_μm_thick_by_direct_absorption_percent": 28.6}, "ground_state": {"method": "r²SCAN+rVV10", "program": "our DFT code", "energy_above_hull_meV_per_atom": 3, "magnetic_order_without_4f_moments": "none"}, "notes_on_the_results": {"notes": ["Every transition is moved up by 0.41 eV, which makes the least direct gap 1.20 eV, as in HSE06. The band gap in HSE06 is 1.10 eV, and without phonons nothing is absorbed between the two.", "The transition across r²SCAN+rVV10's least direct gap, at a point near k = (0, 0.33, 0), is weak: its Kane energy 2|p|²/m is 0.05 eV, as a mean over polarisations. No transition at that point up to 3.0 eV higher has a mean Kane energy of 1 eV.", "Some polarisation reaches 1 per μm at 1.20 eV, and at 1.33 eV all of them do, a spread of 0.13 eV. The first polarisation lies at 6° from a and the last nearly perpendicular to the ab plane, 80° apart.", "Up to 8 eV, the mean ε₂, smoothed by 0.1 eV, has peaks of 7.8 at 1.5 eV, 8.7 at 1.9 eV and 3.2 at 5.1 eV.", "Light of 589 nm lies above the direct gap, so the index there is the real part of a complex one, which we haven't tested and which can change fast with the wavelength. The mean index doesn't rise from 656 nm to 486, where it is 3.02 and 2.16, so it has no Abbe number.", "Sunlight (AM1.5G) offers 44.2 mA/cm² above the band gap of 1.10 eV, of which a film 500 nm thick on a mirror, with no reflection at its front, absorbs 38.5 by direct transitions. With only the radiative loss of a perfect absorber with that gap, a film's efficiency would be 28.6%."]}, "run_times": {"this_property": ["Our DFT code, HSE06 single point with band energies (10 atoms, 81 k-points, bands at 11 k-points): 6.8 min on 16 vCPUs (Intel Xeon).", "Our DFT code, r²SCAN+rVV10 single point with independent-particle optics (10 atoms, 144 k-points, 112 bands, k·p interpolation between the k-points): 13 s on 16 vCPUs (AMD EPYC).", "Our DFT code, r²SCAN+rVV10 single point with independent-particle optics (10 atoms, 144 k-points, 1 k-point for the optics, 36 empty bands): 19 s on 16 vCPUs (Intel Xeon).", "Together these used 2.0 vCPU-hours."]}}